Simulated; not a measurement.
{"formula": "CeS3", "space_group": "Cmcm", "property": "band gap", "method": {"name": "HSE06, without phonons or spin–orbit coupling, but for the values that name the coupling", "program": "dft", "known_error": "In our three tests on gaps that end in an empty f level, HSE06 without spin–orbit coupling lay 0 to 1.1 eV above the measured optical gap."}, "notes": ["HSE06's band edges were sought on its k-mesh, at points where the ground state's bands lie at or near their edges, and where its own levels pointed to a narrower gap. So a place that symmetry doesn't fix is usually taken from those bands, and is only rough.", "The change that spin–orbit coupling makes to the gap is from HSE06 made self-consistent with it.", "Coordinates of k are in the reciprocal axes of the conventional cell.", "The remaining notes are on the crystal's structure and ground state.", "r²SCAN leaves the 4f electron of trivalent Ce at the Fermi level, which can make an insulator a metal. A partly filled 4f shell has several states in r²SCAN, and a calculation can end in one that is up to 0.1 eV per atom above the lowest."], "caution": "The crystal's structure or ground state is in some doubt; see the notes after the results.", "structure": {"cell": {"a": 5.424, "b": 18.162, "c": 4.043}, "sites": [["Ce", "4c", 0, 0.1748, 0.25], ["S", "4c", 0, 0.719, 0.25], ["S", "8g", 0.1894, 0.9149, 0.25]], "relaxed_in": "r²SCAN+rVV10", "starting_structure": "a calculated one from the Alexandria database"}, "values": {"band_gap_eV": 1.39, "gap_type": "indirect", "valence_top_at": "zone-boundary point k = (0, 1, 0)", "conduction_bottom_at": "near k = (0, 0, 0.29)", "least_direct_gap_eV": 1.55, "least_direct_gap_at": "zone-boundary point k = (0, 1, 0)", "band_gap_with_spin_orbit_eV": 1.33, "conduction_bottom_with_spin_orbit_at": "near k = (0, 0.92, 0.31)", "least_direct_gap_with_spin_orbit_eV": 1.47}, "ground_state": {"method": "r²SCAN+rVV10", "program": "dft", "energy_above_hull_meV_per_atom": 6, "band_gap_eV": 0.64, "magnetic_order": "none"}, "notes_on_the_results": {"notes": ["The remaining notes are on the crystal's structure and ground state.", "The crystal lies 6 meV per atom above another structure of this formula, one built by analogy with a form of US₃, in space group P2_1/m.", "Its Ce comes out tetravalent, with no moment, which is doubtful in a compound without N, O, F or Cl: in our tests Ce was trivalent in all 30 such compounds that had a gap and a measured structure, though most of their formulas ask for that. So the real crystal, if it exists, may have moments on Ce, and then a narrower gap or none, whatever the method's usual error."]}, "run_times": {"this_property": ["HSE06 single point with band energies, 2 runs (8 atoms): 64 s (60 k-points, bands at 5 k-points) and 2.0 min (105 k-points, bands at 7 k-points) on 16 vCPUs.", "r²SCAN+SOC single point with band energies (8 atoms, 60 k-points, with a search for the band edges over many further k-points): 9 s on 16 vCPUs (AMD EPYC).", "HSE06+SOC single point with band energies (8 atoms, 60 k-points, bands at 2 k-points): 6.2 min on 16 vCPUs (AMD EPYC).", "r²SCAN single point, 2 runs (8 atoms): 6 s (48 k-points) and 9 s (192 k-points) on 4 vCPUs (AMD EPYC).", "r²SCAN single point with band energies (8 atoms, 120 k-points, bands at 128 k-points): 7 s on 16 vCPUs (AMD EPYC).", "r²SCAN single point with band energies (8 atoms, 120 k-points, bands at 11 k-points): 8 s on 4 vCPUs (AMD EPYC).", "Together these used 2.6 vCPU-hours."]}}